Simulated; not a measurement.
{"formula": "Ga4BiSb2Te", "space_group": "I-42m", "property": "electric field gradients and quadrupole couplings", "method": {"name": "r²SCAN+rVV10", "program": "dft", "known_error": "In our tests on 74 crystals, 83 quadrupole couplings of various elements lay typically 10% from the measured ones, and within 25% four times in five, though small ones can be far off."}, "notes": ["The gradients are for atoms at rest. Vzz is the tensor's principal value of largest size. A coupling is the size of eQVzz/h, for the isotope's tabulated quadrupole moment Q (Stone, IAEA, INDC(NDS)-0833, 2021, and for Bi arXiv:2503.19488). The gradients are calculated with harder PAW data than usual, which can change the gradients at elements other than Bi by about a tenth.", "Spin–orbit coupling is left out, which can move the gradients at and beside Bi, Sb and Te. In our tests it moved some heavy elements' by next to nothing, and Bi's in Bi₂Se₃ by over half."], "caution": "Some of these results are doubtful; see the notes after them.", "structure": {"cell": {"a": 6.255, "c": 12.529}, "sites": [["Ga", "8i", 0.2493, 0.2493, 0.1299], ["Bi", "2a", 0, 0, 0], ["Sb", "4d", 0, 0.5, 0.25], ["Te", "2b", 0, 0, 0.5]], "relaxed_in": "r²SCAN+rVV10", "starting_structure": "a calculated one from the Alexandria database"}, "values": {"sites": {"Ga": {"Vzz_1e21_V_per_m2": 5.61, "asymmetry": 0.13, "isotope": "69Ga", "quadrupole_coupling_size_MHz": 23.2, "highest_NQR_line_MHz": 11.6}, "Bi": {"Vzz_1e21_V_per_m2": -3.25, "asymmetry": 0.0, "Vzz_axis": "along c", "isotope": "209Bi", "quadrupole_coupling_size_MHz": 33.2, "highest_NQR_line_MHz": 5.53}, "Sb": {"Vzz_1e21_V_per_m2": 1.48, "asymmetry": 0.0, "isotope": "121Sb", "quadrupole_coupling_size_MHz": 19.4, "highest_NQR_line_MHz": 5.83}, "Te": {"Vzz_1e21_V_per_m2": null}}}, "ground_state": {"method": "r²SCAN+rVV10", "program": "dft", "energy_above_hull_meV_per_atom": 121, "magnetic_order": "none"}, "notes_on_the_results": {"notes": ["In 10²¹ V/m², Vzz comes out as +1.01 (asymmetry 0.00) at Te. That isn't given as a value, since it changes much with the k-points.", "At Bi, a coarser mesh of k-points changes the gradient by 20%.", "By Löwdin's projections, Bi's p orbital along the axis of Vzz holds 1.07 electrons, and the two across it 1.07 each on average. These counts move charge from anions to cations, so they compare only between sites with like neighbours, and to about 0.03 electron. In our tests an imbalance of under 0.2 electron followed the gradient poorly.", "At Ga and Sb, a coarser mesh of k-points may change the gradient by up to a quarter, or by 0.04 × 10²¹ V/m² where it is small."]}, "run_times": {"this_property": ["r²SCAN+rVV10 single point with electric field gradients, 2 runs (8 atoms, 800 eV cutoff): 50 s (1,600 k-points) and 87 s (800 k-points) on 16 vCPUs.", "r²SCAN+rVV10 single point (8 atoms, 392 k-points): 55 s on 4 vCPUs (Intel Xeon).", "Together these used 40 vCPU-minutes."]}}